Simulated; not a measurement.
{"title": "Selective deposition: MoCl₅ [molybdenum pentachloride] on a layer of the inhibitor SiMe₂(nBu)(NMe₂) [butyl(dimethylamino)dimethylsilane] on amorphous SiO₂ with 4.1 OH per nm²", "layer": {"each_molecule_binds_by": "SiMe₂(nBu)(NMe₂) + H* → SiC₆H₁₅* + C₂H₇N", "molecules_in_the_full_cell": 3, "molecules_per_nm2": 2.1, "note": "The layer is taken as given here, whether or not it would form and last at a process's temperature."}, "notation": "A star marks what is bound to the surface, and an inhibitor's group is written as its formula in square brackets.", "series": [{"series": "Selective deposition: MoCl₅ [molybdenum pentachloride] on a layer of SiMe₂(nBu)(NMe₂) [butyl(dimethylamino)dimethylsilane] on each surface", "what_changes": "the surface"}, {"series": "Selective deposition: each precursor on a layer of SiMe₂(nBu)(NMe₂) [butyl(dimethylamino)dimethylsilane] on amorphous SiO₂ with 4.1 OH per nm²", "what_changes": "the precursor"}, {"series": "Selective deposition: MoCl₅ [molybdenum pentachloride] on a layer of each inhibitor on amorphous SiO₂ with 4.1 OH per nm²", "what_changes": "the inhibitor"}], "method": {"slab": "The slab was cut from a glass that the learned potential PET-MAD-S 1.6 quenched from the melt, and that r²SCAN+rVV10 relaxed to zero stress. Its lower part is held, and the cut bonds there are capped with H or OH. That potential chose which silanols to condense, and annealed the top, and r²SCAN+rVV10 then chose among several forms. Learned potentials proposed the layer's packing. For this record DFT relaxed all but the 34 held atoms of the slab's 164 (Si₃₂C₁₈H₅₄O₆₀), in a periodic cell of 12.05 by 12.04 Å at 91° (1.45 nm²) that is 30 Å high. Those atoms and that height are the full layer's.", "dft": "Plane-wave PAW DFT, with a cutoff of 540 eV (around which the plane waves fade out), the Γ point alone, Gaussian smearing of 0.01 eV and a dipole correction. Each gas is one molecule in a box, at the same cutoff. Structures were converged on r²SCAN+rVV10's own forces, to 0.05 eV/Å, or at worst 0.1, unless a doubt says otherwise, by our optimiser, in which a learned potential only chooses the next point. Each energy is then a single point with a search for lower electronic states, magnetic ones included. The values in HSE06-D3(BJ), optB88-vdW and rev-vdW-DF2 are such single points on r²SCAN+rVV10's structures, and not those methods' own minima or saddles.", "search": "The structures were proposed by the potential PET-MAD (PET-MAD-S 1.6, learned from r²SCAN without spin), with D3(BJ) added. For binding, the whole precursor was dropped on the layer from up to 32 starts, and the lowest were briefly annealed with the layer. A reaction's own start counts as bound too, unless the potential's way in to it has a hump that would hinder it. A lower start behind such a hump is noted, or listed as a reaction if it binds by over 1.8 eV. Each search's energies count from the lowest, in DFT, of a few forms of the layer alone, among them any lower one that it had itself made. These reactions were searched, unless a note says otherwise: the sort that is fastest on the clean face and up to two others, at the roomiest places that the layer leaves, and the likeliest of a few sorts of attack on the inhibitor. For each, the precursor was lowered into the layer from up to 32 starts, held with its bonds half made, and annealed. The lowest structures were climbed to saddles, or scanned along those bonds. Where the top was low, the precursor was also drawn back out by stages, to look for a higher point on its way in. DFT then converged the best path's top and its products, but didn't follow the path between them. A saddle has a negative curvature in DFT along the reacting bonds, and may have soft unstable motions besides. Where none was reached, the top is a structure that springs held, without the springs' energy, which can lie above or below the true saddle. Where the way in has a top too, the values are for the one whose free energy at 500 K is estimated to be higher, and each rate takes whichever is higher by its own method and temperature. A second learned potential also annealed some of the best structures, and its structure is used where DFT found that clearly lower. A lower pose or path, or another reaction altogether, may exist.", "states": "All of these are r²SCAN+rVV10's, unless a key names another method. An atom's number is its place in the cell, and a bonded neighbour is any atom within about 1.3 times the sum of the covalent radii, which at a saddle can be a mere contact. Energies count from the surface before the step, with any arriving gas far away. Atoms' moments are Hirshfeld's. A slab's gap and edges are those of the whole thin slab at its k-points, surface states and underside included, so they aren't the material's own. The dipole is the whole cell's, and is positive where its positive end is on top. The room above a site is the mean distance to the inhibitors' nearest heavy atom from points 1.5, 3 and 4.5 Å above it, each counted up to 6 Å. Positions are those of the precursor and the atoms that hold it, with the vacuum along +z.", "rates": "Rates are by transition-state theory, from each named method's energies on r²SCAN+rVV10's structures, with a value for each temperature. The spread is the range of the methods' logarithms. rev-vdW-DF2 and optB88-vdW are close kin, so their agreement shows little. Gases are ideal, with their translation, rigid rotation, symmetry number and spin. Calculated vibrations are r²SCAN+rVV10's harmonic ones, of the whole molecule and of the surface's light atoms that it engages. A small imaginary one counts as real, and any under 50 cm⁻¹ is raised to that. Vibrations from the clean face are r²SCAN+rVV10's harmonic ones for the same sort of state without the inhibitor, so they leave out any entropy that crowding takes. Estimated vibrations come from a rule of ours, which turns a gas's rigid motions into soft vibrations and is fitted to calculated ones, so their prefactors are only typical ones. On 919 calculated states, most of them outside that fit, it misses the free energy's thermal part by 12% on average (about 13-fold in a rate at 280 °C), and by far more with bulky ligands, so it's shifted to match a like calculated state where there is one. Every site is taken to cover 0.2 nm², to match the calculated one, to ignore its neighbours and to trap each molecule that strikes it while it's empty. Desorption follows from that by detailed balance. “At once” marks a constant over kT/h, about 10¹³ s⁻¹, where this theory fails and no spread is given. A reaction's rate is how fast an unreacted site is converted for good, if that were its only reaction. A product can fall back until its by-product leaves, or until a further step uses it up, which is assumed to take a second. Only the time that a site spends unreacted is counted, so a rate can exceed that step's. The rate includes the wait for a molecule, so it can't exceed the collisions, and methods that all reach that limit may still differ on the barrier. Tunnelling, other conformers and a weakly bound molecule's free gliding are left out, so the spread isn't the whole error. These are single steps on an ideal face, and not rates of growth."}, "known_errors": ["This method's transition states missed our check against measurements: r²SCAN+rVV10 put 18 of 19, mostly of small molecules on silicon and metals, lower against the gas than experiments do, and was off by 0.38 eV on average (76% of their mean size, or 3.7 decades in a rate at 250 °C), and rev-vdW-DF2 by 0.30 eV (59%). A second check judged r²SCAN+rVV10's mean errors by pass marks that we fixed beforehand. Its measurements are mostly of small molecules, and its desorptions mostly of weakly bound ones, near 200 K. The 55 free-energy barriers to desorption from metals were 22% off, mostly too high, which passes, but is no better than guessing one value for all (rev-vdW-DF2 was 30% off, mostly too low, and misses). Without Au and Ag r²SCAN+rVV10's error is 32%, which would miss. The 31 on bare oxides and graphite were 18% off, which passes (rev-vdW-DF2 was 29% off, and misses). The 20 prefactors of desorption were 1.5 decades off, mostly too high, which only just passes, but is no better than guessing one value for all. The 16 free-energy barriers to a first reaction on metals were 26% off, mostly too low, which misses (rev-vdW-DF2 was 26% off, mostly too low, and misses). The 14 free-energy barriers to a layer's decomposition on metals were 51% off, mostly too high, which misses, and is no better than guessing one value for all (rev-vdW-DF2 was 50% off, and misses). The worst was four times too high, in a perfect layer that left its fragments no free site, and 3 more layers gave no value. The 10 chances that a precursor reacts at a collision were 4.2 decades off, too high in 8, which misses, and is no better than guessing one value for all (rev-vdW-DF2 was 4.0 decades off, too high in 8, and misses). About half of those references are our estimates from the dose that saturates a face, whereas the calculation is for its best site. The 12 chances that H₂ or CH₄ reacts at a collision with a metal were 1.6 decades off, too high in 12, which passes (rev-vdW-DF2 was 1.0 decades off, too high in 10, and passes). The 43 full layers' densities were 27% off, which misses. On metals the outcome was right for 42 of 43 molecules that react on heating, and 18 of 27 that leave whole, which misses. Another 5 of its slowest cases hadn't ended. No rate was checked for a precursor of Mo, Ru or Hf, on a native oxide, or for any precursor on a layer.", "The layer is one packing in a small periodic cell, on an ideal slab, and a missing molecule repeats in every cell. A real layer has a range of gaps, and boundaries and dirt, and can spread aside to make room. A co-reactant can also change it, as by hydrolysing a silane's remaining ligands. So these numbers don't say whether a real film grows. No barrier in a layer has been checked against a measurement.", "Forty cases on layers were searched again, from another seed and with twice the effort. In r²SCAN+rVV10, 76 bound states moved by 0.06 eV on average (5% of the binding), and three were lower by 0.2 to 0.9 eV. 126 reactions' tops moved by 0.15 eV (13% of their mean distance from the gas's level): 12 were lower by 0.2 to 1.3 eV, and 14 higher by 0.2 to 1.0. So the fastest rate at 250 °C moved over a hundredfold on 17 of 75 faces. Both searches share their potentials and their rules for sites, and can miss the same path.", "Outside the rates, energies are electronic ones, extrapolated to no smearing, with no zero-point, thermal or entropy terms and no spin–orbit coupling. They hold for this slab and coverage, and the slab's size wasn't varied for this case.", "These are calculated steps on ideal slabs, and no forecast of whether or where a film grows, even where the methods agree. A rule that we built on such steps called 22 of 50 published cases of selective deposition rightly (44%), where always saying “no selectivity” gets 25.", "The SiO₂ slab isn't in its lowest form. The values here count from the slab as it was prepared, unless they say otherwise."], "doubts": ["This is one patch of 1.5 nm² of one glass, whose sites differ from each other and from other patches'. It has strained small rings, and hollows about 5 Å deep."], "on_the_full_layer": {"the_layer_alone": {"room_above_the_roomiest_site_Å": 2.8, "gap_eV": {"r²SCAN+rVV10": 5.31, "HSE06-D3(BJ)": 6.2}, "band_edges_from_the_vacuum_eV": {"r²SCAN+rVV10": {"highest_filled": -6.6, "lowest_empty": -1.29}, "HSE06-D3(BJ)": {"highest_filled": -7.23, "lowest_empty": -1.03}}, "dipole_e_Å": -0.02}, "binding": {"value": {"quantity": "adsorption energy of the whole precursor, which is negative where it binds", "eV": {"r²SCAN+rVV10": -0.67, "HSE06-D3(BJ)": -0.83, "optB88-vdW": -0.88, "rev-vdW-DF2": -0.61}, "agreement": "The slab's 4 methods with dispersion agree on the sign, and span 0.27 eV, or 40% of r²SCAN+rVV10's value."}, "held_by": "no bond or hydrogen bond, going by distances", "shortest_distances_Å": {"its Cl to the face's Si": 3.53}, "height_of_its_Mo_above_the_undisturbed_layer's_highest_heavy_atom_Å": -1.0, "bader_charge_of_the_bound_molecule_e": -0.02}, "reactions": [{"sort": "exchange of its Cl with the face's O–H", "equation": "O–H* + MoCl₅ → O–MoCl₄* + HCl"}, {"sort": "an attack across the Si–O bond that anchors the inhibitor", "equation": "O–[C₆H₁₅Si]* + MoCl₅ → O–MoCl₄* + [C₆H₁₅Si]Cl"}], "not_searched": ["The clean face's reaction MoCl₅ → MoCl₄* + Cl* wasn't searched here."], "rates": {"celsius": [250, 400, 550], "gas_pressure_Pa": 10, "log10_collisions_with_a_site_per_second": [4.1, 4.1, 4.0], "the_whole_molecule": {"vibrations": "estimated", "entropy_of_adsorption_J_per_mol_K_at_400_C_and_1_bar": -166, "desorption": {"log10_prefactor_per_second_at_400_C": 16.5, "arrhenius_activation_energy_eV_at_400_C": {"r²SCAN+rVV10": 0.53, "rev-vdW-DF2": 0.46, "optB88-vdW": 0.73, "HSE06-D3(BJ)": 0.68}, "log10_rate_constant_per_second": {"r²SCAN+rVV10": [11.4, 12.6, "at once"], "rev-vdW-DF2": [12.1, 13.1, "at once"], "optB88-vdW": [9.5, 11.1, 12.1], "HSE06-D3(BJ)": [10.0, 11.5, 12.4], "spread": [2.6, 2.0, null]}}, "log10_share_of_sites_taken_if_it_did_not_react": {"r²SCAN+rVV10": [-7.3, -8.5, -9.3], "rev-vdW-DF2": [-7.9, -9.0, -9.6], "optB88-vdW": [-5.3, -7.0, -8.0], "HSE06-D3(BJ)": [-5.8, -7.4, -8.3], "spread": [2.6, 2.0, 1.6]}}, "reactions": [{"equation": "O–H* + MoCl₅ → O–MoCl₄* + HCl"}, {"equation": "O–[C₆H₁₅Si]* + MoCl₅ → O–MoCl₄* + [C₆H₁₅Si]Cl, where the inhibitor's group is in square brackets", "vibrations": "estimated", "over_its_transition_state_from_the_bound_molecule": {"log10_prefactor_per_second_at_400_C": 12.2, "log10_rate_constant_per_second": {"r²SCAN+rVV10": [-9.8, -4.9, -1.8], "rev-vdW-DF2": [-10.4, -5.4, -2.2], "optB88-vdW": [-10.2, -5.2, -2.0], "HSE06-D3(BJ)": [-11.8, -6.5, -3.1], "spread": [2.0, 1.6, 1.3]}}, "log10_rate_per_site_per_second_if_it_were_the_only_reaction": {"r²SCAN+rVV10": [-17.1, -13.4, -11.1], "rev-vdW-DF2": [-18.3, -14.3, -11.8], "optB88-vdW": [-15.5, -12.2, -10.0], "HSE06-D3(BJ)": [-17.6, -13.8, -11.4], "spread": [2.8, 2.1, 1.8]}}]}}, "on_the_layer_with_one_molecule_missing": {"the_layer_alone": {"room_above_the_roomiest_site_Å": 4.7, "gap_eV": {"r²SCAN+rVV10": 5.37, "HSE06-D3(BJ)": 6.22}, "band_edges_from_the_vacuum_eV": {"r²SCAN+rVV10": {"highest_filled": -6.68, "lowest_empty": -1.32}, "HSE06-D3(BJ)": {"highest_filled": -7.31, "lowest_empty": -1.1}}, "dipole_e_Å": -0.02}, "binding": {"value": {"quantity": "adsorption energy of the whole precursor, which is negative where it binds", "eV": {"r²SCAN+rVV10": -0.68, "HSE06-D3(BJ)": -0.87, "optB88-vdW": -0.91, "rev-vdW-DF2": -0.63}, "agreement": "The slab's 4 methods with dispersion agree on the sign, and span 0.28 eV, or 41% of r²SCAN+rVV10's value."}, "held_by": "hydrogen bonding of its Cl to the face's H", "shortest_distances_Å": {"its Cl to the face's H": 2.32}, "height_of_its_Mo_above_the_undisturbed_layer's_highest_heavy_atom_Å": -2.5, "bader_charge_of_the_bound_molecule_e": 0.01}, "reactions": [{"sort": "exchange of its Cl with the face's O–H", "equation": "O–H* + MoCl₅ → O–MoCl₄* + HCl", "outcome": "DFT converged a saddle, which in the learned potential leads from the whole precursor to the products. On the way in between the inhibitors, the potential found no hump that lay above both its own top of the reaction and a level 1.1 eV under the gas.", "values": [{"quantity": "energy of the saddle, from the layer and the gas apart", "eV": {"r²SCAN+rVV10": -0.01, "HSE06-D3(BJ)": -0.08, "optB88-vdW": -0.17, "rev-vdW-DF2": 0.09}, "agreement": "The slab's 4 methods with dispersion disagree on the sign, and span 0.26 eV."}, {"quantity": "barrier, from the bound precursor to the saddle", "eV": {"r²SCAN+rVV10": 0.66, "HSE06-D3(BJ)": 0.79, "optB88-vdW": 0.74, "rev-vdW-DF2": 0.72}, "agreement": "The slab's 4 methods with dispersion span 0.13 eV, or 20% of r²SCAN+rVV10's value."}, {"quantity": "that top less the same reaction's on the clean face, each from its own reactants apart, in its own cell and at its own best site, which needn't be the same one", "eV": {"r²SCAN+rVV10": 0.4, "HSE06-D3(BJ)": 0.43, "optB88-vdW": 0.45, "rev-vdW-DF2": 0.4}, "agreement": "The slab's 4 methods with dispersion agree on the sign, and span 0.05 eV, or 12% of r²SCAN+rVV10's value."}, {"quantity": "reaction energy with all the products on the surface, from the layer and the gas apart", "eV": {"r²SCAN+rVV10": -0.61, "HSE06-D3(BJ)": -0.81, "optB88-vdW": -0.79, "rev-vdW-DF2": -0.51}, "agreement": "The slab's 4 methods with dispersion agree on the sign, and span 0.30 eV, or 49% of r²SCAN+rVV10's value."}, {"quantity": "reaction energy with its last product in the gas, from the layer and the gas apart", "eV": {"r²SCAN+rVV10": -0.25, "HSE06-D3(BJ)": -0.45, "optB88-vdW": -0.38, "rev-vdW-DF2": -0.18}, "agreement": "The slab's 4 methods with dispersion agree on the sign, and span 0.27 eV, or 108% of r²SCAN+rVV10's value."}], "states": [{"state": "the reaction's top", "energy_eV": -0.01, "lengths_Å": {"H93–Cl145": 1.47, "Mo144–O92": 2.03, "O92–H93": 1.3, "Mo144–Cl145": 2.71}, "height_of_its_Mo_above_the_undisturbed_layer's_highest_heavy_atom_Å": -2.8, "bonded_neighbours_Å": {"O92": "Si71 1.65, Mo144 2.03", "H93": "Cl145 1.47", "Mo144": "O92 2.03, Cl148 2.23, Cl149 2.23, Cl146 2.30, Cl147 2.30, Cl145 2.71", "Cl145": "H93 1.47, Mo144 2.71"}, "bader_charges_e": {"O92": -1.39, "H93": 0.51, "Mo144": 2.18, "Cl145": -0.5}, "moments_muB": {"cell": 1.0, "Mo144": 0.79}, "gap_eV": {"r²SCAN+rVV10": 0.53, "HSE06-D3(BJ)": 1.66}, "dipole_e_Å": -0.49}, {"state": "the products on the surface", "energy_eV": -0.61, "lengths_Å": {"H93–Cl145": 1.3, "Mo144–O92": 1.83, "O92–H93": 5.25, "Mo144–Cl145": 5.31}, "height_of_its_Mo_above_the_undisturbed_layer's_highest_heavy_atom_Å": -2.9, "bonded_neighbours_Å": {"O92": "Si71 1.65, Mo144 1.83", "H93": "Cl145 1.30", "Mo144": "O92 1.83, Cl149 2.24, Cl148 2.25, Cl146 2.32, Cl147 2.32", "Cl145": "H93 1.30"}, "bader_charges_e": {"O92": -1.28, "H93": 0.37, "Mo144": 2.21, "Cl145": -0.38}, "moments_muB": {"cell": 1.0, "Mo144": 0.77}, "gap_eV": {"r²SCAN+rVV10": 0.86, "HSE06-D3(BJ)": 2.06}, "dipole_e_Å": -0.84}, {"state": "the surface without what leaves", "energy_eV": -0.25, "lengths_Å": {"Mo144–O92": 1.82}, "height_of_its_Mo_above_the_undisturbed_layer's_highest_heavy_atom_Å": -2.9, "bonded_neighbours_Å": {"O92": "Si71 1.66, Mo144 1.82", "Mo144": "O92 1.82, Cl149 2.25, Cl148 2.25, Cl146 2.31, Cl147 2.31"}, "bader_charges_e": {"O92": -1.27, "Mo144": 2.21}, "moments_muB": {"cell": 1.0, "Mo144": 0.77}, "gap_eV": {"r²SCAN+rVV10": 0.91, "HSE06-D3(BJ)": 2.11}, "dipole_e_Å": -0.69}], "positions_Å": {"the reaction's top": "Si71 10.22 0.66 14.45; O92 10.95 0.74 15.93; H93 12.19 0.50 16.23; Mo144 10.45 -0.07 17.72; Cl145 13.11 -0.02 17.24; Cl146 10.49 2.07 18.57; Cl147 10.39 -2.10 16.65; Cl148 11.08 -0.98 19.66; Cl149 8.22 -0.07 17.87"}}, {"sort": "an attack across the Si–O bond that anchors the inhibitor", "equation": "O–[C₆H₁₅Si]* + MoCl₅ → O–MoCl₄* + [C₆H₁₅Si]Cl"}], "not_searched": ["The clean face's reaction MoCl₅ → MoCl₄* + Cl* wasn't searched here."], "rates": {"celsius": [250, 400, 550], "gas_pressure_Pa": 10, "log10_collisions_with_a_site_per_second": [4.1, 4.1, 4.0], "the_whole_molecule": {"vibrations": "estimated", "entropy_of_adsorption_J_per_mol_K_at_400_C_and_1_bar": -166, "desorption": {"log10_prefactor_per_second_at_400_C": 16.5, "arrhenius_activation_energy_eV_at_400_C": {"r²SCAN+rVV10": 0.53, "rev-vdW-DF2": 0.48, "optB88-vdW": 0.76, "HSE06-D3(BJ)": 0.73}, "log10_rate_constant_per_second": {"r²SCAN+rVV10": [11.4, 12.6, "at once"], "rev-vdW-DF2": [11.9, 13.0, "at once"], "optB88-vdW": [9.2, 10.8, 11.9], "HSE06-D3(BJ)": [9.5, 11.1, 12.1], "spread": [2.7, 2.2, null]}}, "log10_share_of_sites_taken_if_it_did_not_react": {"r²SCAN+rVV10": [-7.3, -8.5, -9.2], "rev-vdW-DF2": [-7.7, -8.9, -9.5], "optB88-vdW": [-5.0, -6.7, -7.8], "HSE06-D3(BJ)": [-5.4, -7.0, -8.0], "spread": [2.7, 2.2, 1.7]}}, "reactions": [{"equation": "O–H* + MoCl₅ → O–MoCl₄* + HCl", "vibrations": "calculated and from the clean face and estimated", "over_its_transition_state_from_the_bound_molecule": {"log10_prefactor_per_second_at_400_C": 11.6, "arrhenius_activation_energy_eV_at_400_C": {"r²SCAN+rVV10": 0.53, "rev-vdW-DF2": 0.58, "optB88-vdW": 0.6, "HSE06-D3(BJ)": 0.66}, "log10_rate_constant_per_second": {"r²SCAN+rVV10": [6.5, 7.6, 8.4], "rev-vdW-DF2": [6.0, 7.2, 8.0], "optB88-vdW": [5.8, 7.1, 7.9], "HSE06-D3(BJ)": [5.3, 6.7, 7.6], "spread": [1.2, 0.9, 0.8]}}, "log10_reverse_rate_constant_per_second": {"r²SCAN+rVV10": [5.4, 6.6, 7.3], "rev-vdW-DF2": [5.3, 6.5, 7.2], "optB88-vdW": [5.2, 6.4, 7.1], "HSE06-D3(BJ)": [4.1, 5.6, 6.5], "spread": [1.3, 1.0, 0.8]}, "desorption_of_its_by_product": {"log10_prefactor_per_second_at_400_C": 14.3, "arrhenius_activation_energy_eV_at_400_C": {"r²SCAN+rVV10": 0.25, "rev-vdW-DF2": 0.23, "optB88-vdW": 0.3, "HSE06-D3(BJ)": 0.26}, "log10_rate_constant_per_second": {"r²SCAN+rVV10": [11.9, 12.5, 12.8], "rev-vdW-DF2": [12.1, 12.6, 12.9], "optB88-vdW": [11.4, 12.1, 12.5], "HSE06-D3(BJ)": [11.8, 12.4, 12.7], "spread": [0.7, 0.5, 0.4]}}, "log10_chance_that_a_colliding_molecule_reacts_before_it_leaves": {"r²SCAN+rVV10": [-4.9, -4.9, -4.9], "rev-vdW-DF2": [-5.9, -5.7, -5.6], "optB88-vdW": [-3.4, -3.8, -4.0], "HSE06-D3(BJ)": [-4.2, -4.4, -4.5], "spread": [2.5, 1.9, 1.6]}, "log10_rate_per_site_per_second_if_it_were_the_only_reaction": {"r²SCAN+rVV10": [-0.8, -0.9, -0.9], "rev-vdW-DF2": [-1.8, -1.6, -1.5], "optB88-vdW": [0.8, 0.3, 0.1], "HSE06-D3(BJ)": [-0.1, -0.3, -0.5], "spread": [2.6, 1.9, 1.6]}}, {"equation": "O–[C₆H₁₅Si]* + MoCl₅ → O–MoCl₄* + [C₆H₁₅Si]Cl, where the inhibitor's group is in square brackets", "vibrations": "estimated", "over_its_transition_state_from_the_bound_molecule": {"log10_prefactor_per_second_at_400_C": 11.6, "log10_rate_constant_per_second": {"r²SCAN+rVV10": [-7.5, -3.2, -0.5], "rev-vdW-DF2": [-7.4, -3.2, -0.5], "optB88-vdW": [-7.6, -3.3, -0.6], "HSE06-D3(BJ)": [-9.6, -4.9, -1.9], "spread": [2.2, 1.7, 1.4]}}, "log10_rate_per_site_per_second_if_it_were_the_only_reaction": {"r²SCAN+rVV10": [-14.7, -11.7, -9.8], "rev-vdW-DF2": [-15.1, -12.0, -10.0], "optB88-vdW": [-12.6, -10.0, -8.4], "HSE06-D3(BJ)": [-14.9, -11.9, -9.9], "spread": [2.5, 2.0, 1.6]}}]}}, "run_times": ["annealing of the layer with the learned potential PET-MAD and D3(BJ), 2 runs (143 to 164 atoms): 927 to 1,098 s each on 16 vCPUs (AMD EPYC).", "search for the precursor's poses on the layer with the learned potential PET-MAD and D3(BJ), 2 runs (149 to 170 atoms): 1,074 to 1,216 s each on 16 vCPUs (AMD EPYC).", "search for the precursor's reaction in the layer with the learned potential PET-MAD and D3(BJ), 4 runs (149 to 170 atoms): 3,428 to 4,647 s each on 16 vCPUs (AMD EPYC).", "r²SCAN+rVV10 relaxation of a molecule in the DFT code, with the learned potential PET-MAD choosing the steps, 4 runs (2 to 23 atoms): 15 to 147 s each on 8 vCPUs (AMD EPYC, Intel Xeon).", "r²SCAN+rVV10 single point of a molecule in the DFT code, with a search for lower electronic states, 4 runs (2 to 23 atoms): 16 to 104 s each on 8 vCPUs (AMD EPYC, Intel Xeon).", "r²SCAN+rVV10 relaxation, with the learned potential PET-MAD choosing the steps, 23 runs (126 to 170 atoms): 23 to 845 s each on 16 vCPUs (AMD EPYC, Intel Xeon).", "anneals by molecular dynamics, and relaxations with a learned potential, and not DFT, 6 runs (149 to 170 atoms): 142 to 236 s each on one shared H100.", "r²SCAN+rVV10 single point, with a search for lower electronic states, 16 runs (126 to 170 atoms): 50 to 561 s each on 16 vCPUs (AMD EPYC, Intel Xeon).", "r²SCAN+rVV10 search for a saddle in the DFT code, with the learned potential PET-MAD choosing the steps, 6 runs (149 to 170 atoms): 225 to 902 s each on 16 vCPUs (AMD EPYC, Intel Xeon).", "rev-vdW-DF2 single point, with a search for lower electronic states, 2 runs (143 to 164 atoms): 46 to 81 s each on 16 vCPUs (AMD EPYC, Intel Xeon).", "optB88-vdW single point, with a search for lower electronic states, 2 runs (143 to 164 atoms): 60 to 103 s each on 16 vCPUs (Intel Xeon).", "HSE06-D3(BJ) single point, with a search for lower electronic states, 2 runs (143 to 164 atoms): 497 to 590 s each on 16 vCPUs (Intel Xeon).", "rev-vdW-DF2 single point of a molecule in the DFT code, with a search for lower electronic states, 4 runs (2 to 23 atoms): 15 to 113 s each on 8 vCPUs (AMD EPYC, Intel Xeon).", "optB88-vdW single point of a molecule in the DFT code, with a search for lower electronic states, 4 runs (2 to 23 atoms): 11 to 102 s each on 8 vCPUs (AMD EPYC, Intel Xeon).", "HSE06-D3(BJ) single point of a molecule in the DFT code, with a search for lower electronic states (6 atoms): 16 s on one H200.", "HSE06-D3(BJ) single point of a molecule in the DFT code, with a search for lower electronic states (2 atoms): 14 s on 8 vCPUs (AMD EPYC).", "HSE06-D3(BJ) single point of a molecule in the DFT code, with a search for lower electronic states, 2 runs (23 atoms): 39 to 47 s each on 16 vCPUs (AMD EPYC).", "rev-vdW-DF2 single points on 7 structures in the DFT code, with a search for lower electronic states, 2 runs (149 to 170 atoms): 919 to 2,735 s each on 16 vCPUs (Intel Xeon).", "optB88-vdW single points on 7 structures in the DFT code, with a search for lower electronic states, 2 runs (149 to 170 atoms): 952 to 1,745 s each on 16 vCPUs (Intel Xeon).", "HSE06-D3(BJ) single points on 7 structures in the DFT code, with a search for lower electronic states, 2 runs (149 to 170 atoms): 3,202 to 3,430 s each on 16 vCPUs (AMD EPYC).", "r²SCAN+rVV10 force constants by finite differences in the DFT code, 2 runs (143 to 149 atoms): 104 to 3,834 s each on 16 vCPUs (AMD EPYC, Intel Xeon).", "r²SCAN+rVV10 force constants by finite differences in the DFT code (6 atoms): 446 s on 8 vCPUs (AMD EPYC)."]}